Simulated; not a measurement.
{"formula": "Yb3Ag2Al7", "space_group": "R-3m", "property": "optical response and colour of a metal", "method": {"name": "r²SCAN", "program": "dft", "known_error": "In our tests on 21 metals, its reflectance near 633 nm missed the measured one by 4 percentage points in the median, but by 19 to 28 in copper, TiN and AuAl₂, and in an earlier test by 38 in VN."}, "notes": ["The spectrum is that of independent particles, without local fields or spin–orbit coupling. The free electrons' damping isn't calculated, but taken as 0.1 eV. The transitions between bands are smeared by 0.1 eV, and their lifetimes, which would smooth peaks and dips, are left out.", "A reflectance is a flat surface's at normal incidence, and the colour is that of its mirror reflection in daylight. They and ε are means over polarisations. The film is free-standing and has that mean ε, and the sunlight is AM1.5G. The sphere is far smaller than the wavelength, and a value for a range is a mean over photon energy.", "Correlation, which makes the electrons of a narrow f band heavier, is left out, so the real plasma energies are probably lower. r²SCAN misplaces the f levels of Yb, so the transitions from or to them are unreliable.", "The lowest plasmon is taken as the first energy at which ε₁ rises through zero with an ε₂ under 2, or under 5 if that zero is sharp. The strongest peak of energy loss can lie far higher. Over 8 eV ε₁ often grazes zero, so the plasmon can be many eV wide, and another zero could have counted. Its energy hasn't been tested against measurement.", "The remaining notes are on the crystal's structure and ground state.", "r²SCAN binds trivalent Yb too weakly, by about 0.6 eV for each Yb atom beyond its usual error, and divalent YbCl₂ by 0.4, in our tests against measurement. It also puts Yb's filled 4f levels too high, which narrows the gap of a compound of divalent Yb or closes it."], "caution": "The crystal's structure or ground state is in some doubt; see the notes after the results.", "values": {"unscreened_plasma_energy_of_free_electrons_eV": 3.69, "least_unscreened_plasma_energy_over_polarisations_eV": 2.73, "polarisation_of_plasmon_and_onset": "across c", "lowest_plasmon_eV": 13.93, "interband_onset_eV": null, "reflectance_percent": {"450 nm": 59, "550 nm": 57, "633 nm": 57, "650 nm": 57}, "permittivity_at_633_nm": {"ε1": -0.74, "ε2": 24}, "interband_ε2": {"0.5 eV": 89, "0.75 eV": 65, "1 eV": 35, "1.25 eV": 28, "1.5 eV": 24, "2 eV": 24, "3 eV": 16, "5 eV": 5.7}, "plasmonic_quality_−ε1/ε2_at_633_nm": 0.03, "colour_CIELAB": {"L*": 81, "a*": 0, "b*": -1, "C*": 1}, "sunlight_absorbed_by_an_opaque_piece_percent": 37, "daylight_through_a_10_nm_film_percent": 19, "width_of_hyperbolic_range_eV": 0.0, "absorption_of_a_small_sphere_in_water_um2_per_um3": {"400 to 700 nm": 13, "700 to 1350 nm": 5.2}, "mean_interband_ε2_from_800_to_2500_nm": 47}, "structure": {"cell": {"a": 5.52, "c": 26.418}, "sites": [["Yb", "3a", 0, 0, 0], ["Yb", "6c", 0, 0, 0.1435], ["Ag", "6c", 0, 0, 0.3353], ["Al", "3b", 0, 0, 0.5], ["Al", "18h", 0.1636, 0.8364, 0.2505]], "relaxed_in": "r²SCAN", "starting_structure": "a calculated one from the Alexandria database"}, "ground_state": {"method": "r²SCAN", "program": "dft", "energy_above_hull_meV_per_atom": 0, "magnetic_order": "none"}, "notes_on_the_results": {"notes": ["The free electrons' plasma energy is 3.69 eV (4.1 across c and 2.7 along c). The plasmon is given for light polarised across c, where the crystal conducts best. With the transitions between bands, the lowest plasmon lies at 13.93 eV, where that polarisation's ε₁ rises through zero and ε₂, with the free electrons' part, is 0.49.", "For light polarised across c, the ε₂ of the transitions between bands is already over 1 at 0.3 eV, the lowest energy that is looked at, so no onset is given. A clear window, in which it stays under 1 just above the plasmon, is looked for only where the plasmon lies under 5 eV.", "At 633 nm, by axis, ε is −1.3 + 23i across c and 0.47 + 28i along c.", "The absorption of a small sphere of it in water has no strong, clear peak between 0.5 and 5 eV, but rises to 82 μm² per μm³ by 5 eV. The sphere's plasmon needs ε₁ near −3.5 and a small ε₂.", "From 1.79 eV to 1.97 eV, ε₁ is negative for one polarisation and positive for another. But to count as hyperbolic it has to be larger in size than ε₂ in both, and no such range is 0.05 eV wide. Within that stretch it comes nearest at 1.88 eV, where ε is −1.2 + 22i across c and 1.2 + 26i along c.", "The remaining notes are on the crystal's structure and ground state.", "Spin–orbit coupling takes the ground state's density of states at the Fermi level from 0.63 to 1.36 per eV per atom. So large a change may come from a sharp peak, and is then unreliable."]}, "run_times": {"this_property": ["r²SCAN single point with independent-particle optics (12 atoms, 256 k-points, 151 bands, k·p interpolation between the k-points): 3.3 min on 4 vCPUs (Intel Xeon)."]}}